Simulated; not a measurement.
{"formula": "In3SbS6", "space_group": "P2_1/m", "property": "surface energy and band edges", "of": {"face": "(1 0 1)", "terminations": ["2 S (out of 3 S), with 2 S at 0.15 Å and In at 0.61 Å beneath it as cut", "S (out of 3 S), with S (out of 3 S) at 0.27 Å and 2 Sb at 1.69 Å beneath it as cut"]}, "method": {"name": "r²SCAN+rVV10 on a slab", "program": "dft"}, "notes": ["The cut isn't flat, but goes round some atoms.", "The cut breaks 3.9 In–S (2.55 to 2.95 Å) bonds per nm², besides 2.6 In–S (3.08 Å) and 2.6 Sb–S (3.23 Å) contacts, for the two new faces together.", "The slab's two sides differ, so its energy and stress are their means, and any pair of numbers is in the order of the terminations.", "The slab is bare and stoichiometric. A learned potential (PET-OMat) chose its cut.", "The values leave out spin–orbit coupling.", "The remaining notes are on the crystal's structure and ground state.", "The gap in r²SCAN+rVV10 is typically 20 to 30% too narrow, by our tests."], "caution": "Some of these results are doubtful; see the notes after them.", "values": {"mean_surface_energy_J_per_m2": null, "ionisation_energy_eV": null, "electron_affinity_eV": null}, "structure": {"cell": {"a": 10.661, "b": 3.86, "c": 12.474, "beta": 116.49}, "sites": [["In", "2e", 0.0292, 0.25, 0.1329], ["In", "2e", 0.2212, 0.25, 0.7125], ["In", "2e", 0.6216, 0.25, 0.4696], ["Sb", "2e", 0.4109, 0.25, 0.0915], ["S", "2e", 0.0138, 0.25, 0.7531], ["S", "2e", 0.3505, 0.25, 0.3913], ["S", "2e", 0.475, 0.25, 0.7447], ["S", "2e", 0.6463, 0.25, 0.0896], ["S", "2e", 0.8345, 0.25, 0.4341], ["S", "2e", 0.8371, 0.25, 0.9185]], "relaxed_in": "r²SCAN+rVV10", "starting_structure": "a calculated one from the Alexandria database", "slab": {"atoms": 120, "thickness_A": 18.1, "surface_cell": {"a": 7.72, "b": 19.69, "gamma": 90.0}}}, "ground_state": {"method": "r²SCAN+rVV10", "program": "dft", "energy_above_hull_meV_per_atom": 32, "magnetic_order": "none"}, "notes_on_the_results": {"notes": ["As cut, the slab has an electric field inside, from a polar cut or from charge that passes between its sides, and it wasn't relaxed. Another termination of this face needn't have one. Such a field tilts a slab's levels, and makes its energy depend on its thickness. So its figures are unreliable, and none is given as a value."], "on_the_method": {"known_error": "None applies, since it gives no value."}}, "run_times": {"this_property": ["The learned potential PET-OMat, first guess at the structure, which DFT may not use (20 atoms): 10 s on 4 vCPUs (Intel Xeon).", "The learned potential PET-OMat, screening and relaxations of candidate slabs, 3 runs (at most 128 atoms): from 45 s (1 face) to 11 min (12 faces) on 16 vCPUs (AMD EPYC), summing to 13 min.", "r²SCAN+rVV10 single point, 13 runs: from 10 s (40 atoms, 24 k-points) to 3.4 min (120 atoms, 21 k-points, cell with vacuum) on 16 vCPUs (AMD EPYC), summing to 12 min.", "r²SCAN+rVV10 single point, 6 runs: from 11 s (20 atoms, 36 k-points) to 49 s (40 atoms, 12 k-points, cell with vacuum) on 4 vCPUs, summing to 2.5 min.", "r²SCAN+rVV10 relaxation in a fixed cell, 8 runs (cell with vacuum): from 19 s (20 atoms, 10 k-points, 8 steps) to 1.7 min (120 atoms, 3 k-points, 7 steps) on 16 vCPUs, summing to 8.2 min.", "r²SCAN+rVV10 single point with band energies, 4 runs (cell with vacuum): from 34 s (40 atoms, 12 k-points, bands at 21 k-points) to 2.3 min (120 atoms, 6 k-points, bands at 11 k-points) on 16 vCPUs (AMD EPYC), summing to 5.2 min.", "r²SCAN+rVV10 single point with band energies (20 atoms, 18 k-points, bands at 1 k-point): 11 s on 4 vCPUs (AMD EPYC).", "HSE06 single point with band energies (20 atoms, 18 k-points, bands at 4 k-points): 22 s on 16 vCPUs (AMD EPYC).", "HSE06 single point (80 atoms, 2 k-points, cell with vacuum): 84 min on 32 vCPUs (AMD EPYC).", "HSE06 single point, 2 runs (cell with vacuum): 4.8 min (20 atoms, 8 k-points) and 7.0 min (40 atoms, 4 k-points) on 16 vCPUs (AMD EPYC).", "Together these used 59 vCPU-hours.", "These runs were for 5 cuts of its faces together."]}}